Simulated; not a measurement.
{"formula": "MnPS3", "space_group": "P2_1/c", "property": "refractive index and optical absorption", "method": {"name": "r²SCAN by independent particles, moved to HSE06's gap, without excitons, local fields, phonons or spin–orbit coupling", "program": "dft", "known_error": "We have no test on magnets, and in our tests on 54 other crystals with direct gaps over 1.2 eV, it missed the refractive index measured below the gap by 3% on average."}, "notes": ["In a magnet one shift for all transitions is crude, and those within an ion's own shell, which colour many such crystals, are missing.", "The onsets share the error of HSE06's gap. In our tests on eight chalcogenides of divalent manganese, HSE06 missed the measured gap by 0.3 eV on average, and was about 1 eV too narrow in the one oxide.", "Coordinates of k are in the reciprocal axes of the conventional cell.", "The remaining notes are on the crystal's structure and ground state.", "r²SCAN can choose the wrong magnetic order, or give one to a crystal that really has none."], "caution": "The crystal's structure or ground state is in some doubt; see the notes after the results.", "structure": {"cell": {"a": 6.437, "b": 5.841, "c": 12.31, "beta": 115.16}, "sites": [["Mn", "4e", 0.1909, 0.0148, 0.1664], ["P", "4e", 0.3465, 0.5668, 0.4213], ["S", "4e", 0.1509, 0.2032, 0.8301], ["S", "4e", 0.1625, 0.746, 0.4912], ["S", "4e", 0.4891, 0.7374, 0.8342]], "relaxed_in": "r²SCAN", "starting_structure": "a calculated one from the Open Quantum Materials Database"}, "values": {"refractive_index_at_long_wavelengths": 2.41, "electronic_permittivity": 5.81, "refractive_index_at_589_nm": 2.53, "refractive_index_at_589_nm_by_polarisation": {"along b": 2.48, "at 44° from c": 2.48, "at 19° from a": 2.63}, "birefringence_at_long_wavelengths": 0.138, "birefringence_at_589_nm": 0.152, "abbe_number": 15, "onset_of_direct_absorption_at_1_per_μm_eV": 3.45, "onset_above_band_gap_eV": 0.28, "onset_of_direct_absorption_at_10_per_μm_eV": 3.73, "direct_absorption_at_589_nm_per_μm": 0, "efficiency_of_an_ideal_solar_cell_0.5_μm_thick_by_direct_absorption_percent": 1.4}, "ground_state": {"method": "r²SCAN", "program": "dft", "energy_above_hull_meV_per_atom": 40, "magnetic_order": "antiferromagnetic"}, "notes_on_the_results": {"notes": ["Every transition is moved up by 1.10 eV, which makes the least direct gap 3.40 eV, as in HSE06. The band gap in HSE06 is 3.16 eV, and without phonons nothing is absorbed between the two.", "The transition across r²SCAN's least direct gap, at the zone-boundary point k = (0.5, 0, 0), is forbidden or nearly so: its Kane energy 2|p|²/m is under 0.01 eV. The first transition at that point whose mean Kane energy is 1 eV or more lies 1.23 eV higher.", "The polarisations' onsets lie close together: their spread, from where one reaches 1 per μm to where all do, is 0.05 eV.", "Up to 10 eV, the mean ε₂, smoothed by 0.1 eV, has peaks of 7.2 at 7.0 eV and 6.8 at 9.2 eV.", "Sunlight (AM1.5G) offers 1.2 mA/cm² above the band gap of 3.16 eV, of which a film 500 nm thick on a mirror, with no reflection at its front, absorbs 0.5 by direct transitions. With only the radiative loss of a perfect absorber with that gap, a film's efficiency would be 1.4%.", "The remaining notes are on the crystal's structure and ground state.", "The crystal lies 40 meV per atom above another structure of this formula, one from the Materials Project in space group C2/m.", "Without a U, the gap in r²SCAN of a compound with moments on an open d shell can be several times too narrow."]}, "run_times": {"this_property": ["HSE06 single point with band energies (20 atoms, 18 k-points, bands at 9 k-points, spin-polarised): 65 s on 16 vCPUs (AMD EPYC).", "r²SCAN single point with independent-particle optics (20 atoms, 100 k-points, 50-point k-mesh for the optics, 176 bands, k·p interpolation between the k-points, spin-polarised): 80 s on 16 vCPUs (AMD EPYC).", "r²SCAN single point with independent-particle optics (20 atoms, 100 k-points, 1 k-point for the optics, 53 empty bands, spin-polarised): 72 s on 16 vCPUs (AMD EPYC).", "Together these used 58 vCPU-minutes."]}}